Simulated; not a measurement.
{"formula": "Cr5Rh6Al", "space_group": "Immm", "property": "orbital make-up of the electronic states", "method": {"name": "r²SCAN, with Löwdin's projections of the states", "program": "our DFT code", "known_error": "In our tests on 61 crystals, our DFT code and VASP agreed within 0.05 eV on a centre and 1 point on a share nine times in ten, but another choice of orbitals often changes a share by 10 to 60% of itself, and typically moves a centre by 0.1 eV, or by 0.3 for an early metal's d and 0.7 for a metal's p."}, "notes": ["Our DFT code projects the states on free atoms' orbitals, made orthogonal by Löwdin's method, and our own script averages over energy, so counts and shares are approximate.", "A shell's centre is the mean energy of the middle 80% of its filled states, over all its element's atoms, and its marks are the means around their 10% and 90% points. Its count includes its share of the bonds, so a formally empty shell has one too.", "Energies are from the Fermi level, and states are counted down to −12 eV, or −17 for Cr 3d and Al 3p. A shell may have gaps between its marks, so its centre is a mean and needn't be a level. Weight in a distant band can pull a mark far out, and the centre too.", "Densities of states are of both spins, and are converged to about 5%, except beside narrow peaks and in dips. Those at the Fermi level are averaged over about 0.1 eV, so beside a steep edge they take in its tail.", "The rest of the states lies in shells that aren't named, such as most elements' outer s, or in no orbital, as between the atoms. Most metals' empty p shells aren't projected on, so their neighbours' counts and shares take in part of that weight.", "The remaining notes are on the crystal's structure and ground state.", "r²SCAN puts the magnetic metals Cr, Fe and Co too low in energy beside many of their compounds, so one that has been made can seem unstable, most of all where that element is among its competing phases.", "r²SCAN can give a metal moments that are too large, or that the real one lacks, and can choose the wrong order.", "r²SCAN's large moments on Cr made several metals' volumes over 5% too large in our tests."], "values": {"filled_shells": {"Cr 3d": {"electrons_per_atom": 4.9, "centre_eV": -1.99, "lower_mark_eV": -4.3, "upper_mark_eV": -0.4}, "Rh 4d": {"electrons_per_atom": 8.3, "centre_eV": -2.86, "lower_mark_eV": -4.7, "upper_mark_eV": -0.9}, "Al 3p": {"electrons_per_atom": 2.2, "centre_eV": -3.72, "lower_mark_eV": -5.8, "upper_mark_eV": -0.6}}, "states_at_the_fermi_level_per_eV_per_atom": 0.8, "mean_states_per_eV_per_atom_in_ranges_from_the_fermi_level": {"−1.5 to 0 eV": 1.27, "−0.3 to 0 eV": 0.94, "0 to 0.3 eV": 0.76, "0 to 1.5 eV": 0.56}, "shares_at_the_fermi_level_percent": {"Cr 3d": 44, "Rh 4d": 37, "Al 3p": 3, "the rest": 16}, "states_at_the_fermi_level_per_eV_per_atom_of_its_element": {"Cr 3d": 0.84, "Rh 4d": 0.58, "Al 3p": 0.33}}, "structure": {"cell": {"a": 3.974, "b": 6.937, "c": 11.827}, "sites": [["Cr", "2a", 0, 0, 0], ["Cr", "4i", 0, 0, 0.3188], ["Cr", "4j", 0.5, 0, 0.154], ["Rh", "4h", 0, 0.2244, 0.5], ["Rh", "8l", 0, 0.2632, 0.1666], ["Al", "2d", 0.5, 0, 0.5]], "relaxed_in": "r²SCAN", "starting_structure": "a calculated one from the Alexandria database"}, "ground_state": {"method": "r²SCAN", "program": "our DFT code", "energy_above_hull_meV_per_atom": 35, "magnetic_order": "antiferromagnetic"}, "notes_on_the_results": {"notes": ["Within 1.5 eV of the Fermi level the density of states, per eV and atom and averaged over about 0.1 eV, is highest (1.61) at −0.80 eV. Within 1.5 eV of the Fermi level it is lowest (0.18) at the upper end of that range."]}, "run_times": {"this_property": ["Our DFT code, r²SCAN single point with density of states (24 atoms, 135 k-points, 1,020-point k-mesh for the density of states, spin-polarised): 4.5 min on 16 vCPUs (Intel Xeon)."]}}